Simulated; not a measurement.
{"formula": "C30H24F6N8O8S2Zn", "space_group": "P-1", "property": "electric field gradients and quadrupole couplings", "method": {"name": "r²SCAN+rVV10", "program": "dft", "known_error": "In our tests on 74 crystals, 83 quadrupole couplings of various elements lay typically 10% from the measured ones, and within 25% four times in five, though small ones can be far off."}, "notes": ["The gradients are for atoms at rest. Vzz is the tensor's principal value of largest size. A coupling is the size of eQVzz/h, for the isotope's tabulated quadrupole moment Q (Stone, IAEA, INDC(NDS)-0833, 2021). A site's number counts its element's sites in the structure's order.", "Our tests had no ²H, and no ¹⁴N in a molecule. Where water or a CH₃, NH₃ or NH₄ group turns, a measured coupling is an average, and can be far smaller."], "caution": "Some of these results are doubtful; see the notes after them.", "structure": {"cell": {"a": 8.06, "b": 10.522, "c": 11.404, "alpha": 116.39, "beta": 95.01, "gamma": 106.17}, "sites": [["Zn", "1a", 0, 0, 0], ["C", "2i", 0.0729, 0.8786, 0.7273], ["C", "2i", 0.1667, 0.0133, 0.2684], ["C", "2i", 0.1855, 0.8054, 0.6485], ["C", "2i", 0.1516, 0.4262, 0.8195], ["C", "2i", 0.1962, 0.7557, 0.5155], ["C", "2i", 0.163, 0.3608, 0.1284], ["C", "2i", 0.2507, 0.8542, 0.8681], ["C", "2i", 0.2684, 0.9891, 0.357], ["C", "2i", 0.2936, 0.8991, 0.0962], ["C", "2i", 0.2987, 0.7914, 0.7382], ["C", "2i", 0.3246, 0.6913, 0.4754], ["C", "2i", 0.3849, 0.915, 0.3104], ["C", "2i", 0.3979, 0.8697, 0.179], ["C", "2i", 0.4264, 0.7272, 0.699], ["C", "2i", 0.4382, 0.6779, 0.5656], ["O", "2i", 0.1138, 0.1703, 0.6085], ["O", "2i", 0.2059, 0.2261, 0.0665], ["O", "2i", 0.2476, 0.2143, 0.8286], ["O", "2i", 0.4168, 0.3539, 0.7274], ["N", "2i", 0.0545, 0.0912, 0.326], ["N", "2i", 0.1134, 0.9074, 0.8544], ["N", "2i", 0.175, 0.9692, 0.1401], ["N", "2i", 0.3255, 0.8512, 0.97], ["H", "2i", 0.0658, 0.12, 0.4255], ["H", "2i", 0.0441, 0.3505, 0.0654], ["H", "2i", 0.1096, 0.767, 0.4456], ["H", "2i", 0.137, 0.3757, 0.225], ["H", "2i", 0.2401, 0.2206, 0.9849], ["H", "2i", 0.2518, 0.0283, 0.4588], ["H", "2i", 0.2748, 0.4591, 0.1456], ["H", "2i", 0.34, 0.653, 0.3733], ["H", "2i", 0.4645, 0.892, 0.375], ["H", "2i", 0.4878, 0.8124, 0.1371], ["H", "2i", 0.4615, 0.3703, 0.4697], ["H", "2i", 0.514, 0.7179, 0.7703], ["S", "2i", 0.2448, 0.2761, 0.7373], ["F", "2i", -0.0116, 0.3673, 0.8331], ["F", "2i", 0.1368, 0.4933, 0.7453], ["F", "2i", 0.2552, 0.531, 0.9418]], "relaxed_in": "r²SCAN+rVV10", "starting_structure": "a measured one from the Crystallography Open Database"}, "values": {"sites": {"Zn": {"Vzz_1e21_V_per_m2": -10.6, "asymmetry": 0.34, "isotope": "67Zn", "quadrupole_coupling_size_MHz": 31.2, "highest_NQR_line_MHz": 9.16}, "C1": {"Vzz_1e21_V_per_m2": 2.9, "asymmetry": 0.63}, "C2": {"Vzz_1e21_V_per_m2": -2.43, "asymmetry": 0.13}, "C3": {"Vzz_1e21_V_per_m2": -2.03, "asymmetry": 0.94}, "C4": {"Vzz_1e21_V_per_m2": -3.84, "asymmetry": 0.04}, "C5": {"Vzz_1e21_V_per_m2": 3.25, "asymmetry": 0.19}, "C6": {"Vzz_1e21_V_per_m2": 4.28, "asymmetry": 0.1}, "C7": {"Vzz_1e21_V_per_m2": -2.58, "asymmetry": 0.87}, "C8": {"Vzz_1e21_V_per_m2": 2.45, "asymmetry": 0.46}, "C9": {"Vzz_1e21_V_per_m2": -2.42, "asymmetry": 0.56}, "C10": {"Vzz_1e21_V_per_m2": 2.63, "asymmetry": 0.43}, "C11": {"Vzz_1e21_V_per_m2": 3.28, "asymmetry": 0.1}, "C12": {"Vzz_1e21_V_per_m2": 3.84, "asymmetry": 0.11}, "C13": {"Vzz_1e21_V_per_m2": 3.23, "asymmetry": 0.24}, "C14": {"Vzz_1e21_V_per_m2": 3.38, "asymmetry": 0.14}, "C15": {"Vzz_1e21_V_per_m2": 3.29, "asymmetry": 0.05}, "O1": {"Vzz_1e21_V_per_m2": 12.2, "asymmetry": 0.3, "isotope": "17O", "quadrupole_coupling_size_MHz": 7.53, "highest_NQR_line_MHz": 2.22}, "O2": {"Vzz_1e21_V_per_m2": -16.0, "asymmetry": 0.88, "isotope": "17O", "quadrupole_coupling_size_MHz": 9.89, "highest_NQR_line_MHz": 2.67}, "O3": {"Vzz_1e21_V_per_m2": 12.3, "asymmetry": 0.31, "isotope": "17O", "quadrupole_coupling_size_MHz": 7.63, "highest_NQR_line_MHz": 2.25}, "O4": {"Vzz_1e21_V_per_m2": 11.5, "asymmetry": 0.33, "isotope": "17O", "quadrupole_coupling_size_MHz": 7.12, "highest_NQR_line_MHz": 2.09}, "N1": {"Vzz_1e21_V_per_m2": -5.88, "asymmetry": 0.58, "Vzz_axis": "at 87° to the line to its nearest atom, an H", "isotope": "14N", "quadrupole_coupling_size_MHz": 2.91, "highest_NQR_line_MHz": 2.6}, "N2": {"Vzz_1e21_V_per_m2": 5.1, "asymmetry": 0.45, "Vzz_axis": "at 36° to its shortest bond (to C)", "isotope": "14N", "quadrupole_coupling_size_MHz": 2.52, "highest_NQR_line_MHz": 2.18}, "N3": {"Vzz_1e21_V_per_m2": -6.7, "asymmetry": 0.33, "Vzz_axis": "at 60° to its shortest bond (to C)", "isotope": "14N", "quadrupole_coupling_size_MHz": 3.31, "highest_NQR_line_MHz": 2.76}, "N4": {"Vzz_1e21_V_per_m2": -9.74, "asymmetry": 0.02, "Vzz_axis": "at 61° to its shortest bond (to C)", "isotope": "14N", "quadrupole_coupling_size_MHz": 4.82, "highest_NQR_line_MHz": 3.64}, "H1": {"Vzz_1e21_V_per_m2": 2.91, "asymmetry": 0.24, "isotope": "2H", "quadrupole_coupling_size_MHz": 0.201, "highest_NQR_line_MHz": 0.163}, "H2": {"Vzz_1e21_V_per_m2": 2.7, "asymmetry": 0.09, "isotope": "2H", "quadrupole_coupling_size_MHz": 0.187, "highest_NQR_line_MHz": 0.144}, "H3": {"Vzz_1e21_V_per_m2": 2.79, "asymmetry": 0.06, "isotope": "2H", "quadrupole_coupling_size_MHz": 0.193, "highest_NQR_line_MHz": 0.148}, "H4": {"Vzz_1e21_V_per_m2": 2.79, "asymmetry": 0.09, "isotope": "2H", "quadrupole_coupling_size_MHz": 0.193, "highest_NQR_line_MHz": 0.149}, "H5": {"Vzz_1e21_V_per_m2": 3.6, "asymmetry": 0.15, "isotope": "2H", "quadrupole_coupling_size_MHz": 0.248, "highest_NQR_line_MHz": 0.196}, "H6": {"Vzz_1e21_V_per_m2": 2.81, "asymmetry": 0.09, "isotope": "2H", "quadrupole_coupling_size_MHz": 0.194, "highest_NQR_line_MHz": 0.15}, "H7": {"Vzz_1e21_V_per_m2": 2.67, "asymmetry": 0.09, "isotope": "2H", "quadrupole_coupling_size_MHz": 0.184, "highest_NQR_line_MHz": 0.142}, "H8": {"Vzz_1e21_V_per_m2": 2.84, "asymmetry": 0.05, "isotope": "2H", "quadrupole_coupling_size_MHz": 0.197, "highest_NQR_line_MHz": 0.15}, "H9": {"Vzz_1e21_V_per_m2": 2.86, "asymmetry": 0.04, "isotope": "2H", "quadrupole_coupling_size_MHz": 0.198, "highest_NQR_line_MHz": 0.15}, "H10": {"Vzz_1e21_V_per_m2": 2.83, "asymmetry": 0.05, "isotope": "2H", "quadrupole_coupling_size_MHz": 0.195, "highest_NQR_line_MHz": 0.149}, "H11": {"Vzz_1e21_V_per_m2": 2.86, "asymmetry": 0.04, "isotope": "2H", "quadrupole_coupling_size_MHz": 0.198, "highest_NQR_line_MHz": 0.15}, "H12": {"Vzz_1e21_V_per_m2": 2.76, "asymmetry": 0.05, "isotope": "2H", "quadrupole_coupling_size_MHz": 0.191, "highest_NQR_line_MHz": 0.145}, "S": {"Vzz_1e21_V_per_m2": 2.1, "asymmetry": 0.74, "isotope": "33S", "quadrupole_coupling_size_MHz": 3.52, "highest_NQR_line_MHz": 1.92}, "F1": {"Vzz_1e21_V_per_m2": 27.2, "asymmetry": 0.01}, "F2": {"Vzz_1e21_V_per_m2": 27.3, "asymmetry": 0.01}, "F3": {"Vzz_1e21_V_per_m2": 27.4, "asymmetry": 0.01}}}, "ground_state": {"method": "r²SCAN+rVV10", "program": "dft", "energy_above_hull_meV_per_atom": 271, "magnetic_order": "none"}, "notes_on_the_results": {"notes": ["By Löwdin's projections, N1's p orbital along the axis of Vzz holds 1.52 electrons, and the two across it 1.25 each on average; N3's p orbital along the axis of Vzz holds 1.59 electrons, and the two across it 1.21 each on average; N4's p orbital along the axis of Vzz holds 1.63 electrons, and the two across it 1.16 each on average. These counts move charge from anions to cations, so they compare only between sites with like neighbours, and to about 0.03 electron. In our tests such counts followed large changes of a gradient, but not always those of about 10%.", "Where the asymmetry is near 1, Vzz's sign and axis say little.", "The remaining notes are on the crystal's structure and ground state.", "The crystal's relaxation moved far from the starting structure.", "Its volume ends 5% smaller than in the measured structure from which it began. The calculation leaves out thermal and zero-point expansion.", "In our tests on crystals of molecules, so narrow a gap in r²SCAN+rVV10 was typically 25 to 40% narrower than HSE06's, which may itself be too narrow."]}, "run_times": {"this_property": ["r²SCAN+rVV10 single point with electric field gradients (79 atoms, 60 k-points): 61 s on 16 vCPUs (Intel Xeon).", "r²SCAN+rVV10 single point (79 atoms, 60 k-points): 1.9 min on 16 vCPUs (Intel Xeon).", "Together these used 47 vCPU-minutes."]}}